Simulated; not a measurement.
{"formula": "Ag2ZnSiSe4", "space_group": "I-4", "property": "electronic permittivity and Born charges", "method": {"name": "HSE06 perturbation theory, with the ions held, on the structure from r²SCAN", "program": "dft", "known_error": "In our tests of HSE06 on 19 crystals without moments, the electronic permittivity was typically 2% from the measured one, and at worst 35% too low."}, "notes": ["The indices and the reflectance, at normal incidence, hold well below the gap and above the vibrations, and the polarisability is by Clausius and Mossotti's relation. A single permittivity is a mean over directions, and the single index and the reflectance follow from the mean electronic permittivity. The principal indices are listed lowest first, and the birefringence is their spread.", "Tensors have x along a and y in the plane of a and b, and a Born tensor is that of the atom at its site's listed position, with a row for each direction of the field. An element's sites are numbered in the structure's order.", "The structure's stability wasn't tested in HSE06.", "The remaining notes are on the crystal's structure and ground state.", "r²SCAN puts Cu's and Ag's filled d levels too high, so such a compound's gap is typically 0.6 to 1.1 eV too narrow, and can close."], "caution": "Some of these results are doubtful; see the notes after them.", "structure": {"cell": {"a": 5.981, "c": 10.79}, "sites": [["Ag", "2a", 0, 0, 0], ["Ag", "2c", 0, 0.5, 0.25], ["Zn", "2b", 0, 0, 0.5], ["Si", "2d", 0, 0.5, 0.75], ["Se", "8g", 0.2096, 0.2645, 0.6295]], "relaxed_in": "r²SCAN", "starting_structure": "a calculated one, made by putting other elements into a structure from the Materials Project or the Crystallography Open Database and relaxing it with the learned potential PET-OMat"}, "values": {"electronic_permittivity": 6.46, "refractive_index": 2.54, "principal_refractive_indices": [2.506, 2.561, 2.561], "birefringence": 0.055, "reflectance_below_the_gap": 0.19, "electronic_polarisability_Å3_per_formula_unit": 29.7, "electronic_permittivity_tensor": [[6.56, 0, 0], [0, 6.56, 0], [0, 0, 6.28]], "born_charges_e": [{"site": "Ag1", "mean": 1.14, "tensor": [[1.16, -0.03, 0], [0.03, 1.16, 0], [0, 0, 1.09]]}, {"site": "Ag2", "mean": 1.22, "tensor": [[1.43, 0.04, 0], [-0.04, 1.43, 0], [0, 0, 0.8]]}, {"site": "Zn", "mean": 2.22, "tensor": [[2.14, -0.27, 0], [0.27, 2.14, 0], [0, 0, 2.36]]}, {"site": "Si", "mean": 2.72, "tensor": [[2.72, 0.14, 0], [-0.14, 2.72, 0], [0, 0, 2.71]]}, {"site": "Se", "mean": -1.82, "tensor": [[-1.7, 0.3, 0.24], [0.24, -2.03, -0.71], [0.2, -0.62, -1.74]]}]}, "ground_state": {"method": "r²SCAN", "program": "dft", "energy_above_hull_meV_per_atom": 6, "magnetic_order": "none"}, "notes_on_the_results": {"notes": ["Where the gap without exact exchange is narrow or closed, as it is here, HSE06's electronic permittivity can be far off."]}, "run_times": {"this_property": ["HSE06 single point (8 atoms, 4×4×4 k-mesh): 1.8 min on 16 vCPUs (Intel Xeon).", "HSE06 DFPT permittivity and Born charges with their ground state (8 atoms, 4×4×4 k-mesh, 4×4×4 k-mesh for the field's response in a reduced basis, 2×2×2 k-mesh for the exact exchange in that response): 11 min on 32 vCPUs (AMD EPYC).", "Together these used 6.6 vCPU-hours."]}}